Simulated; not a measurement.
{"formula": "C26H27NO4", "space_group": "P1", "property": "orbital make-up of the electronic states", "method": {"name": "r²SCAN+rVV10, with Löwdin's projections of the states", "program": "our DFT code", "known_error": "In our tests on 61 crystals, our DFT code and VASP agreed within 0.05 eV on a centre and 1 point on a share nine times in ten, but another choice of orbitals often changes a share by 10 to 60% of itself, and typically moves a centre by 0.1 eV, or by 0.3 for an early metal's d and 0.7 for a metal's p."}, "notes": ["Our DFT code projects the states on free atoms' orbitals, made orthogonal by Löwdin's method, and our own script averages over energy, so counts and shares are approximate.", "A shell's centre is the mean energy of the middle 80% of its filled states, over all its element's atoms, and its marks are the means around their 10% and 90% points. Its count includes its share of the bonds, so a formally empty shell has one too.", "What a shell has below the lowest energy that is counted, as in the 2s bands of N, O and F, is left out, so its count can be short.", "Energies are from the valence-band top, and states are counted down to −12 eV. A shell may have gaps between its marks, so its centre is a mean and needn't be a level. Weight in a distant band can pull a mark far out, and the centre too.", "The shares of the highest filled and the lowest empty state are means over any states that are degenerate with them. Those within 0.3 eV can differ, since a flatter band nearby can outweigh that state.", "The rest of the states lies in shells that aren't named, such as most elements' outer s, or in no orbital, as between the atoms.", "The remaining notes are on the crystal's structure and ground state.", "In a crystal of molecules, the gap in r²SCAN+rVV10 was typically 35 to 45% narrower than by G₀W₀ in our tests."], "structure": {"cell": {"a": 5.947, "b": 8.987, "c": 10.822, "alpha": 74.53, "beta": 72.79, "gamma": 76.1}, "sites": [["C", "1a", 0, 0, 0], ["C", "1a", -0.0182, 0.047, 0.5137], ["C", "1a", -0.0037, 0.8998, 0.491], ["C", "1a", 0.1027, 0.461, 0.601], ["C", "1a", 0.1071, 0.4812, 0.4584], ["C", "1a", 0.1168, 0.5277, 0.1905], ["C", "1a", 0.2652, 0.5705, 0.3607], ["C", "1a", 0.2682, 0.5975, 0.2284], ["C", "1a", 0.5163, 0.7894, 0.1664], ["C", "1a", 0.5232, 0.7933, 0.7935], ["C", "1a", 0.5839, 0.2218, 1.0013], ["C", "1a", 0.6049, 0.133, 0.4551], ["C", "1a", 0.6152, 0.2265, 0.7631], ["C", "1a", 0.6192, -0.0148, 0.4323], ["C", "1a", 0.6694, 0.5707, 0.6986], ["C", "1a", 0.6746, 0.172, 0.113], ["C", "1a", 0.6999, 0.1617, 0.8882], ["C", "1a", 0.7715, 0.3236, 0.5244], ["C", "1a", 0.7865, 0.165, 0.4955], ["C", "1a", 0.8149, 0.8686, 0.4495], ["C", "1a", 0.8645, 0.425, 0.6923], ["C", "1a", 0.8843, 0.0624, 0.112], ["C", "1a", 0.908, 0.0492, 0.8888], ["C", "1a", 0.9552, 0.4145, 0.422], ["C", "1a", 0.9632, 0.4373, 0.2872], ["C", "1a", 0.984, 0.4937, 0.0144], ["H", "1a", 0.0263, 0.5336, 0.9073], ["H", "1a", 0.0207, 0.3655, 0.0408], ["H", "1a", 0.1203, 0.0716, 0.5478], ["H", "1a", 0.147, 0.5629, 0.6189], ["H", "1a", 0.1599, 0.9116, 0.0009], ["H", "1a", 0.1484, 0.8092, 0.507], ["H", "1a", 0.2385, 0.3612, 0.6288], ["H", "1a", 0.3815, 0.6223, 0.3911], ["H", "1a", 0.3541, 0.7556, 0.8499], ["H", "1a", 0.3833, 0.8612, 0.2309], ["H", "1a", 0.4254, 0.3117, 1.0006], ["H", "1a", 0.4513, 0.2241, 0.4416], ["H", "1a", 0.4465, 0.3103, 0.7829], ["H", "1a", 0.505, 0.8704, 0.699], ["H", "1a", 0.4776, 0.9617, 0.4], ["H", "1a", 0.5851, 0.8507, 0.8508], ["H", "1a", 0.5782, 0.1327, 0.7291], ["H", "1a", 0.5969, 0.8645, 0.075], ["H", "1a", 0.6559, 0.7217, 0.2163], ["H", "1a", 0.583, 0.2211, 0.1997], ["H", "1a", 0.5944, 0.3925, 0.517], ["H", "1a", 0.7946, 0.5355, 0.0551], ["H", "1a", 0.8261, 0.754, 0.431], ["H", "1a", 0.8448, 0.3848, 0.259], ["H", "1a", 0.8898, 0.3837, 0.7927], ["H", "1a", 0.9567, 0.0251, 0.1984], ["H", "1a", 0.9991, 0.003, 0.8004], ["O", "1a", 0.1337, 0.5597, 0.0587], ["O", "1a", 0.4049, 0.6902, 0.1289], ["O", "1a", 0.5019, 0.603, 0.6484], ["O", "1a", 0.7043, 0.6577, 0.7719], ["N", "1a", 0.8023, 0.2977, 0.6586]], "relaxed_in": "r²SCAN+rVV10", "starting_structure": "a measured one from the Crystallography Open Database"}, "values": {"filled_shells": {"C 2p": {"electrons_per_atom": 2.8, "centre_eV": -5.21, "lower_mark_eV": -9.4, "upper_mark_eV": -1.5}, "H 1s": {"electrons_per_atom": 0.7, "centre_eV": -5.76, "lower_mark_eV": -9.8, "upper_mark_eV": -3.0}, "O 2p": {"electrons_per_atom": 4.3, "centre_eV": -4.65, "lower_mark_eV": -8.2, "upper_mark_eV": -1.6}, "N 2p": {"electrons_per_atom": 3.4, "centre_eV": -3.87, "lower_mark_eV": -9.1, "upper_mark_eV": -0.1}}, "shares_within_0.3_eV_of_the_valence_band_top_percent": {"C 2p": 40, "N 2p": 28, "O 2p": 18, "H 1s": 9, "the rest": 5}, "shares_within_0.3_eV_of_the_conduction_band_bottom_percent": {"C 2p": 86, "H 1s": 2, "O 2p": 2, "the rest": 9}, "shares_of_the_highest_filled_state_percent": {"C 2p": 61, "O 2p": 26, "H 1s": 7, "N 2p": 3, "the rest": 2}, "shares_of_the_lowest_empty_state_percent": {"C 2p": 86, "H 1s": 3, "N 2p": 1, "the rest": 11}}, "ground_state": {"method": "r²SCAN+rVV10", "program": "our DFT code", "energy_above_hull_meV_per_atom": 193, "magnetic_order": "none"}, "notes_on_the_results": {"notes": ["The remaining notes are on the crystal's structure and ground state.", "Its volume ends 6% smaller than in the measured structure from which it began. The calculation leaves out thermal and zero-point expansion."]}, "run_times": {"this_property": ["Our DFT code, r²SCAN+rVV10 single point with density of states (58 atoms, 45 k-points, 420-point k-mesh for the density of states): 4.5 min on 16 vCPUs (AMD EPYC)."]}}